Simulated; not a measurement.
{"formula": "LaInSb2", "space_group": "P4/mmm", "property": "plasma frequency and Fermi velocity", "method": {"name": "r²SCAN+rVV10", "program": "The DFT code and BoltzTraP2 26.3.1", "known_error": "In our tests on 28 metals, its plasma frequencies missed the measured ones by 13% in the median and were mostly too high, most of all in the magnets Fe and FeSn, at 1.7 and 2.6 times the measured."}, "notes": ["BoltzTraP2 interpolated the bands from 1152 irreducible k-points. The sums over the Fermi surface are at 300 K, without spin–orbit coupling. The plasma frequency is Drude's, unscreened. All electrons are taken to have one mean free path λ, which isn't calculated. Correlations that make electrons heavier are left out."], "values": {"plasma_frequency_eV": 6.91, "rms_fermi_velocity_1e5_m_per_s": 9.74, "resistivity_times_mean_free_path_1e-16_ohm_m2": 10.6, "lowest_plasma_frequency_eV": 5.37, "highest_plasma_frequency_eV": 7.56, "resistivity_times_mean_free_path_along_best_axis_1e-16_ohm_m2": 8.98, "resistivity_times_mean_free_path_along_worst_axis_1e-16_ohm_m2": 16.5}, "structure": {"cell": {"a": 4.979, "c": 4.454}, "sites": [["La", "1a", 0, 0, 0], ["In", "1c", 0.5, 0.5, 0], ["Sb", "2e", 0, 0.5, 0.5]], "relaxed_in": "r²SCAN+rVV10", "starting_structure": "a calculated one from the Alexandria database"}, "ground_state": {"method": "r²SCAN+rVV10", "program": "dft", "energy_above_hull_meV_per_atom": 139, "magnetic_order": "none"}, "notes_on_the_results": {"notes": ["The plasma frequency is 7.56 eV in the ab plane and 5.37 along c, with a root mean square of 6.91. On their own k-mesh, these sums have 0.53 states per eV and atom at the Fermi level.", "The resistivity times λ is 8.98 × 10⁻¹⁶ Ω m² in the ab plane and 16.5 along c, with a harmonic mean of 10.6."]}, "run_times": {"this_property": ["r²SCAN+rVV10 single point with band energies, 5 runs (4 atoms, 384 k-points): from 15 s (bands at 80 k-points) to 28 s (bands at 320 k-points) on 4 vCPUs (Intel Xeon), summing to 1.8 min.", "r²SCAN+rVV10 single point with band energies, 2 runs (4 atoms, 384 k-points): 9 s (bands at 448 k-points) and 15 s (bands at 1,152 k-points) on 16 vCPUs (Intel Xeon).", "BoltzTraP2, band interpolation and Boltzmann transport, 4 runs (4 atoms, 4 bands): from 10 s (80 irreducible k-points) to 18 s (1,152 irreducible k-points) on 4 vCPUs (Intel Xeon), summing to 56 s.", "Together these used 17 vCPU-minutes."]}}